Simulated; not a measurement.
{"formula": "Sr5CaAu6", "space_group": "Immm", "property": "Mössbauer parameters", "of": {"nucleus": "197Au"}, "method": {"name": "r²SCAN", "program": "dft", "known_error": "Those of linear gold(I) were 11 to 38% too small, and those of square-planar gold(III) up to 1.9 mm/s off, most of all where the measured one is near zero."}, "notes": ["Spin–orbit coupling is left out, which can move the gradients at and beside Au. In our tests it moved some heavy elements' by next to nothing, and Bi's in Bi₂Se₃ by over half.", "The line was fitted to shifts from −1.47 to +2.45 mm/s, so one outside that range may be further off."], "caution": "Some of these results are doubtful; see the notes after them.", "structure": {"cell": {"a": 5.353, "b": 7.517, "c": 16.034}, "sites": [["Sr", "2a", 0, 0, 0], ["Sr", "4i", 0, 0, 0.332], ["Sr", "4j", 0.5, 0, 0.1647], ["Ca", "2d", 0.5, 0, 0.5], ["Au", "4h", 0, 0.2348, 0.5], ["Au", "8l", 0, 0.258, 0.1623]], "relaxed_in": "r²SCAN", "starting_structure": "a calculated one from the Alexandria database"}, "values": {"sites": {"Au1": {"isomer_shift_mm_per_s": null, "quadrupole_splitting_mm_per_s": -0.63, "Vzz_1e21_V_per_m2": -5.45, "asymmetry": 0.76, "Vzz_axis": "along a"}, "Au2": {"isomer_shift_mm_per_s": null, "quadrupole_splitting_mm_per_s": -0.38, "Vzz_1e21_V_per_m2": -3.55, "asymmetry": 0.21, "Vzz_axis": "along its bonds to Ca and Sr"}}}, "ground_state": {"method": "r²SCAN", "program": "dft", "energy_above_hull_meV_per_atom": 63, "magnetic_order": "none"}, "notes_on_the_results": {"notes": ["The parameters are for atoms at rest. Velocities are for the γ ray of 77.3 keV. The splitting has the sign of eQVzz, for the ground level's tabulated quadrupole moment Q of +547 mb (Stone, IAEA, INDC(NDS)-0833, 2021). A site's number counts its element's sites in the structure's order.", "At Au1 the isomer shift comes out as +6.62 mm/s.", "At Au1, a coarser mesh of k-points changes the quadrupole splitting by 0.07 mm/s.", "At Au2 the isomer shift comes out as +6.93 mm/s.", "At Au2, a coarser mesh of k-points changes the quadrupole splitting by 0.06 mm/s.", "By Löwdin's projections in the DFT code, Au1's d orbitals hold 9.71 electrons, and dxy + dx²−y² − (dxz + dyz)/2 − dz² is 0.00, with z along the axis of Vzz; Au2's d orbitals hold 9.71 electrons, and dxy + dx²−y² − (dxz + dyz)/2 − dz² is 0.00, with z along the axis of Vzz. These counts move charge from anions to cations, so they compare only between sites with like neighbours, and to about 0.03 electron. A positive imbalance makes Vzz more positive, but uneven p orbitals, which aren't counted, often outweigh it.", "The isomer shift is against a source in Pt, from the density at the nucleus by a straight line that is fitted to the measured shifts of 12 sites. It misses those by nearly a fifth of their range, so the shift isn't given as a value."]}, "run_times": {"this_property": ["r²SCAN single point with electric field gradients (12 atoms, 576 k-points): 1.8 min on 4 vCPUs (Intel Xeon).", "r²SCAN single point with electric field gradients on a coarser k-mesh as a check (12 atoms, 320 k-points): 67 s on 4 vCPUs (Intel Xeon).", "r²SCAN single point (12 atoms, 320 k-points): 17 s on 16 vCPUs (AMD EPYC).", "Together these used 16 vCPU-minutes."]}}